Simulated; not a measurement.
{"formula": "YNiSb", "space_group": "F-43m", "property": "relaxed structure and ground state", "method": {"name": "PBE", "program": "VASP 6.6.1", "in_general": "The crystal is relaxed with density functional theory in VASP, a plane-wave PAW code, using PBE, a GGA functional, with spin. DFT starts from a learned potential's guess (PET-MAD or PET-OMat) where that lies near the starting structure, and from the starting structure too where the guess goes far. A few collinear magnetic orders are tried wherever a moment survives, and the relaxation keeps the starting symmetry unless such an order lowers it. All this is at 0 K, for perfectly ordered crystals, without zero-point energy, spin–orbit coupling, a Hubbard U or long-range dispersion forces. VASP gives the energies, forces and stresses, and our own optimiser moves the atoms and the cell, with the stress corrected for the finite cutoff."}, "values": {"volume_Å3_per_atom": 21.5, "density_g_per_cm3": 6.94, "formation_energy_eV_per_atom": -0.908, "band_gap_eV": 0.3, "least_direct_gap_eV": 1.16, "magnetic_order": "none"}, "structure": {"cell": {"a": 6.366}, "sites": [["Y", "4a", 0, 0, 0], ["Ni", "4c", 0.25, 0.25, 0.25], ["Sb", "4b", 0.5, 0.5, 0.5]], "relaxed_in": "PBE", "starting_structure": "a measured one from the Crystallography Open Database", "before_relaxation": {"space_group": "F-43m", "cell": {"a": 6.312}, "sites": [["Y", "4a", 0, 0, 0], ["Ni", "4c", 0.25, 0.25, 0.25], ["Sb", "4b", 0.5, 0.5, 0.5]]}}, "measured": ["Measured at an unlisted temperature: a = 6.312 Å (Proc. Rare Earth Res. Conf., 11th 2, 642, 1974; COD 1523479). The relaxed volume is 2.6% larger."], "notes_on_the_results": {"notes": ["Relaxed YNiSb: space group F-43m, 3 atoms in the primitive cell, 21.50 Å³ per atom, 6.94 g/cm³", "Neighbours: Y has 4 Ni at 2.76 Å and 6 Sb at 3.18 Å. Ni has 4 Y at 2.76 Å and 4 Sb at 2.76 Å. Sb has 4 Ni at 2.76 Å and 6 Y at 3.18 Å.", "Formation energy: −0.908 eV per atom, from hcp Y (space group P6_3/mmc), ferromagnetic fcc Ni (space group Fm-3m) and rhombohedral Sb (space group R-3m).", "Magnetism: no moments survive from a start with parallel spins.", "Band gap (PBE): 0.30 eV, indirect, from Γ to X. The least direct gap is 1.16 eV, at a point near k = (0.17, 0.06, 0). Here k is in the reciprocal axes of the conventional cell."]}, "run_times": {"this_calculation": ["VASP, PBE single point, 3 runs (3 atoms): from 17 s (8×8×8 k-mesh) to 20 s (4×4×4 k-mesh, spin-polarised, light settings) on 16 vCPUs, summing to 56 s.", "The learned potential PET-OMat, finite-difference Hessian to precondition DFT's relaxation (3 atoms): 4 s on 4 vCPUs (AMD EPYC).", "VASP, PBE relaxation (3 atoms, 6×6×6 k-mesh, 2 steps): 22 s on 16 vCPUs (AMD EPYC).", "VASP, PBE single point with band energies (3 atoms, 7×7×7 k-mesh, bands at 99 k-points): 38 s on 16 vCPUs (Intel Xeon).", "Together these used 31 vCPU-minutes."]}}